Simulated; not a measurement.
{"formula": "Y4IrCu3", "space_group": "Pmm2", "property": "orbital make-up of the electronic states", "method": {"name": "r²SCAN, with Löwdin's projections of the states", "program": "our DFT code", "known_error": "In our tests on 61 crystals, our DFT code and VASP agreed within 0.05 eV on a centre and 1 point on a share nine times in ten, but another choice of orbitals often changes a share by 10 to 60% of itself, and typically moves a centre by 0.1 eV, or by 0.3 for an early metal's d and 0.7 for a metal's p."}, "notes": ["Our DFT code projects the states on free atoms' orbitals, made orthogonal by Löwdin's method, and our own script averages over energy, so counts and shares are approximate.", "A shell's centre is the mean energy of the middle 80% of its filled states, over all its element's atoms, and its marks are the means around their 10% and 90% points. Its count includes its share of the bonds, so a formally empty shell has one too.", "Energies are from the Fermi level, and states are counted down to −12 eV, or −17 for Y 4d. A shell may have gaps between its marks, so its centre is a mean and needn't be a level. Weight in a distant band can pull a mark far out, and the centre too.", "Densities of states are of both spins, and are converged to about 5%, except beside narrow peaks and in dips. Those at the Fermi level are averaged over about 0.1 eV, so beside a steep edge they take in its tail.", "The rest of the states lies in shells that aren't named, such as most elements' outer s, or in no orbital, as between the atoms. Most metals' empty p shells aren't projected on, so their neighbours' counts and shares take in part of that weight.", "The d shell of Y is wide enough to take in part of the neighbours' states, so its weight in the filled states and at the Fermi level can be too high.", "These states are calculated without spin–orbit coupling, which would split Ir 5d."], "structure": {"cell": {"a": 3.812, "b": 4.383, "c": 10.308}, "sites": [["Y", "1a", 0, 0, 0], ["Y", "1b", 0, 0.5, 0.2848], ["Y", "1c", 0.5, 0, 0.5117], ["Y", "1d", 0.5, 0.5, 0.7838], ["Ir", "1a", 0, 0, 0.7223], ["Cu", "1b", 0, 0.5, 0.571], ["Cu", "1c", 0.5, 0, 0.2135], ["Cu", "1d", 0.5, 0.5, 0.0778]], "relaxed_in": "r²SCAN", "starting_structure": "a calculated one from the Alexandria database"}, "values": {"filled_shells": {"Y 4d": {"electrons_per_atom": 2.1, "centre_eV": -2.06, "lower_mark_eV": -4.2, "upper_mark_eV": -0.2}, "Ir 5d": {"electrons_per_atom": 8.2, "centre_eV": -2.51, "lower_mark_eV": -3.8, "upper_mark_eV": -1.4}, "Cu 3d": {"electrons_per_atom": 9.7, "centre_eV": -3.34, "lower_mark_eV": -3.9, "upper_mark_eV": -2.6}}, "states_at_the_fermi_level_per_eV_per_atom": 0.65, "mean_states_per_eV_per_atom_in_ranges_from_the_fermi_level": {"−1.5 to 0 eV": 0.53, "−0.3 to 0 eV": 0.71, "0 to 0.3 eV": 0.73, "0 to 1.5 eV": 0.85}, "shares_at_the_fermi_level_percent": {"Y 4d": 67, "Ir 5d": 4, "Cu 3d": 4, "the rest": 24}, "states_at_the_fermi_level_per_eV_per_atom_of_its_element": {"Y 4d": 0.87, "Ir 5d": 0.22, "Cu 3d": 0.072}}, "ground_state": {"method": "r²SCAN", "program": "our DFT code", "energy_above_hull_meV_per_atom": 9, "magnetic_order": "none"}, "notes_on_the_results": {"notes": ["Within 1.5 eV of the Fermi level the density of states, per eV and atom and averaged over about 0.1 eV, is highest (1.20) at +0.75 eV. Within 1.5 eV of the Fermi level it is lowest (0.27) at −1.45 eV."]}, "run_times": {"this_property": ["Our DFT code, r²SCAN single point with density of states (8 atoms, 288 k-points, 1,785-point k-mesh for the density of states): 43 s on 16 vCPUs (AMD EPYC)."]}}